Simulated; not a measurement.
{"fragment": "Co(CO)", "formula": "CoCO", "covered_by": "CO*, 6 in the cell, or 6.6 a nm²", "face": "CoAl(110)", "about": "Part of a network of reactions for the thermal atomic layer deposition of CoAl on itself. The slab was cut from the crystal at rev-vdW-DF2's lattice (a = 2.839 Å), and is 6.2 Å thick, with its lowest 50% of atoms held and Al and Co outermost. It's the face that NiAl and RhAl have lowest in rev-vdW-DF2, and its surface energy is 5% above that of CoAl's own lowest, (210), at the middle of the film's range of chemical potentials. In rev-vdW-DF2's tests of this slab with Cl, CO and an adatom, a finer k-mesh than the energies' moved an energy of adsorption by up to 0.02 eV (0.8%), a wider cell (where the site was the same) by 0.006 eV (0.3%), and more held layers by 0.04 eV (1.9%), where the percentages are of those energies' mean size. The clean slab has no moment in rev-vdW-DF2, but r²SCAN+rVV10 has a magnetic state that is 41 meV an atom lower, which isn't used.", "method": "Plane-wave PAW DFT in our DFT code. rev-vdW-DF2 made the structures and vibrations, from starts that learned potentials proposed, and r²SCAN+rVV10, optB88-vdW and RPBE are single points on those structures. optB88-vdW is close kin to rev-vdW-DF2, so their agreement shows little. RPBE has no dispersion, so it binds large fragments too weakly, to the slab and to each other. A star marks what is adsorbed. Energies are electronic, with no zero-point energy unless they say so. PET-MAD ran with D3 dispersion. The slab is Al32Co32, with its lowest 32 atoms held, in a cell of 0.91 nm² by 25 Å, with a dipole correction. Its k-mesh is 2×2 shifted for structures and 3×3 shifted for energies, which are extrapolated from a Gaussian smearing of 0.2 eV. Each energy had a search for lower electronic states. rev-vdW-DF2's also tested for a magnet, and the other methods have spin only where it found one. In a bond or a structure the slab's atoms are marked (s) and the layer's (l), and z is from the slab's highest atom under the layer alone. Atoms count as bonded within 1.22 times the sum of their covalent radii plus 0.1 Å, and hollows of different stacking aren't told apart. Wavenumbers are with the slab held still, so by the reduced mass the stretch of a bond to one of its atoms is too low, by up to about half where that atom is much the lighter. The layer is held still too, so the stretch of a heavy atom's bond to one of its light atoms can be several times too low. The layer's copies are spectators, and whatever the equation names is added to them. Every structure has that same count, which stay whole on the slab but are arranged anew, and its energy is taken against the layer alone, as its own search arranged it, which needn't be the lowest way. What is added can squeeze the spectators into the rest of a small cell, which can cost more than on a wide face at this coverage. Only a metal atom that is added, bare or in a complex, may bond to spectators, and not if one of its ligands is their like. Any other bond to one counts as another species, and so as another step. Whether such a layer would form, or last at a process's temperature, isn't tested here.", "the_layer_alone_in_rev-vdW-DF2": {"copies_by_their_bonds": {"C to 1 Co": 6}}, "known_errors": ["Against 9 binding energies of H, O and small molecules on Ru, Rh and Ir, derived from measurements, the mean absolute error was 0.33 eV (29% of the mean size) in rev-vdW-DF2, 0.49 (43%) in r²SCAN+rVV10, 0.33 (29%) in optB88-vdW and 0.29 (25%) in RPBE. In rev-vdW-DF2, all of them were too strong. RPBE's error is mostly that of NH₃ and two alkanes, which it binds too weakly or not at all. In rev-vdW-DF2, 7 differences between them of over 0.2 eV (0.61 on average) were 25% off, and 100% had the right sign. So rev-vdW-DF2 missed our pass mark (0.2 eV and 25%, with differences under 50% off and 85% right in sign). Trends between faces are barely tested. No measured case had a halogen, a precursor or a large ligand, or was on Mo or a compound.", "In all 26 whole reactions that were checked against tabulated enthalpies (of metal halides, carbonyls and RuO₄), all four methods put the way from the gaseous precursor to the film too far uphill, by a mean 1.6 to 1.9 eV a molecule (47% to 57% of the mean size). Their spread doesn't show this error, and how it's shared among the steps is unknown.", "That check is of clean faces. Among spectators only two values were checked, water's binding among O on Ru and CO's barrier to burning among O on Rh (with 0.44 of a layer, against the measured 0.5), and the mean absolute error was 0.18 eV (20% of the mean size) in rev-vdW-DF2, 0.33 (37%) in r²SCAN+rVV10, 0.18 (21%) in optB88-vdW and 0.27 (30%) in RPBE. These are too few for a pass.", "A lower arrangement may exist. A fragment that is no step's reactant has seldom had such a start.", "Of 161 random states and tops on covered faces, a search twice as long from another seed found one lower by over 0.1 eV for 29 (18%), by 1.12 eV at most, and only a higher one for 25. It found one for 1 of the 2 that had none.", "In 14 random cases with no spin in the narrower cells, VASP's r²SCAN+rVV10 gave the saddles' heights over their two ends within 0.008 eV of this program's on average (1.0% of their mean size), and 0.04 eV at worst."], "search": "The learned potential PET-MAD relaxed 72 starts, and then 32 changes to the lowest. One more had DFT's state on the clean face, held while the spectators settled. Some were set aside, as it bonded to a spectator (47 starts). Another learned potential relaxed the lowest again. DFT relaxed 5 of the proposed structures.", "reaction": "Co(solid) + CH4(g) + H2O(g) → Co(CO)* + 3 H2(g)", "its_energy_eV": {"covered": {"rev-vdW-DF2": 2.55, "optB88-vdW": 2.34, "RPBE": 2.78, "range": "0.44 eV, 17% of their mean size (0.21 eV without RPBE)", "signs": "agree"}, "clean": {"rev-vdW-DF2": 1.94, "optB88-vdW": 1.85, "RPBE": 2.11}}, "rise_from_the_clean_face_eV": {"rev-vdW-DF2": 0.61, "optB88-vdW": 0.5, "RPBE": 0.66, "signs": "agree"}, "in_rev-vdW-DF2": {"bonded": "Co to 2 Al and 2 Co", "bonded_on_the_clean_face": "Co to 2 Al and 2 Co; C to 1 Co", "bonds_to_the_slab_Å": {"Co1–Co(s)": [2.3, 2.3], "Co1–Al(s)": [2.46, 2.71]}, "own_bonds_Å": {"Co1–C2": 1.79, "C2–O3": 1.15}, "bader_charge_e": -0.28, "bader_charges_e": {"Co1": -0.09, "C2": 0.87, "O3": -1.07}, "work_function_eV": {"the_layer_alone": 5.87, "with_it": 5.94}, "moment_of_the_cell_μB": 1.93, "wavenumbers_cm-1": "12 30 116 144 146 315 354 468 1988", "to_the_nearest_spectators_Å": ["Co1–C(l) 4.06", "Co1–C(l) 4.06", "Co1–C(l) 4.14"], "structure_Å": "Co1 0.00 0.00 1.66; C2 -0.49 0.36 3.34; O3 -0.86 0.62 4.40; Al(s) 1.76 -1.25 0.03; Al(s) -1.51 1.07 0.04; Co(s) -0.68 -1.26 -0.14; Co(s) 0.97 1.06 -0.14; C(l) -2.20 -3.41 1.72; C(l) 2.48 3.21 1.72; C(l) -4.00 1.09 1.72"}, "notes": ["The solid metal has r²SCAN+rVV10's own change with spin, which is larger than rev-vdW-DF2's. So no energy against it is given in that method where the surface takes rev-vdW-DF2's."], "doubts": ["Some of these results are doubtful; see the notes after them."], "notes_on_the_results": {"doubts": ["Co(CO)* has a moment, but r²SCAN+rVV10 would make the whole slab a magnet. So that method ran without spin, and its energy includes rev-vdW-DF2's change with spin, of -0.21 eV.", "Co(CO)* on the clean face has a moment, but r²SCAN+rVV10 would make the whole slab a magnet. So that method ran without spin, and its energy includes rev-vdW-DF2's change with spin, of -0.35 eV."]}, "run_times": ["a search for a fragment's layers with the learned potential PET-MAD (92 atoms): 2,304 s on 16 vCPUs (AMD EPYC).", "anneals by molecular dynamics, and relaxations with a learned potential, and not DFT (76 atoms): 90 s on one shared H100.", "relaxations with a learned potential, and not DFT, 2 runs (76 to 79 atoms): 1 to 2 s each on one shared H100.", "rev-vdW-DF2 relaxation of a slab in our DFT code, 9 runs (76 to 79 atoms): 61 to 714 s each on 16 vCPUs (AMD EPYC, Intel Xeon).", "rev-vdW-DF2 single point on a slab in our DFT code, with a search for lower electronic states, 5 runs (76 to 79 atoms): 32 to 553 s each on 16 vCPUs (AMD EPYC, Intel Xeon).", "a search for a fragment's poses with the learned potential PET-MAD (67 atoms): 413 s on 16 vCPUs (AMD EPYC).", "a search for a fragment's poses among spectators with the learned potential PET-MAD (79 atoms): 382 s on 16 vCPUs (AMD EPYC).", "a search for spectators' places around a held fragment with the learned potential PET-MAD (79 atoms): 123 s on 16 vCPUs (AMD EPYC).", "r²SCAN+rVV10 single point on a slab in our DFT code, with a search for lower electronic states, 2 runs (76 to 79 atoms): 130 to 200 s each on 16 vCPUs (AMD EPYC, Intel Xeon).", "optB88-vdW single point on a slab in our DFT code, with a search for lower electronic states, 2 runs (76 to 79 atoms): 195 to 1,453 s each on 16 vCPUs (Intel Xeon).", "RPBE single point on a slab in our DFT code, with a search for lower electronic states, 2 runs (76 to 79 atoms): 26 to 552 s each on 16 vCPUs (AMD EPYC).", "rev-vdW-DF2 force constants of an adsorbate by finite differences in our DFT code (79 atoms): 375 s on 16 vCPUs (AMD EPYC)."]}